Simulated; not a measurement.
{"property": "adsorption energy", "adsorbate": "NH2", "adsorbate_name": "amino radical", "adsorbate_formula": "H2N", "surface": "amorphous SiO₂ with 4.1 OH per nm²", "series": ["Adsorption of NHx on amorphous SiO₂ with 4.1 OH per nm², changing the number of H", "Adsorption of the radicals CH3, NH2, OH and F on amorphous SiO₂ with 4.1 OH per nm², changing the element", "Adsorption of NH2 on hydroxylated amorphous oxides, changing the oxide", "Adsorption of NH2 on hydroxylated SiO₂, changing its form and face", "Adsorption of NH2 on the metals, nitrides and oxides that meet in selective deposition, changing the surface", "Adsorption of NH2 on amorphous SiO₂, changing how the surface is ended"], "definition": "The energy of the slab with one adsorbate, less those of the relaxed clean slab and the free adsorbate, so that a negative one means binding. It has no zero-point, thermal or spin–orbit term.", "method": "Plane-wave PAW DFT, with a dipole correction and Gaussian smearing of 0.01 eV, extrapolated to none. r²SCAN+rVV10 relaxed the slabs at a cutoff of 570 eV with the Γ point. rev-vdW-DF2, RPBE-D3, HSE06-D3 and ωB97M-V are self-consistent single points on those structures, at 510 eV (570 for ωB97M-V). D3 is the dftd3 library's, with zero damping for RPBE and Becke–Johnson damping for HSE06. The free adsorbate is in a box, at Γ. The DFT code's cutoffs are the middle of a smooth edge, and its single points have its search for lower electronic states. Its runs with the adsorbate are spin-polarised, with the total moment held.", "slab": "The slab was cut from a glass that the learned potential PET-MAD-S 1.6 quenched from the melt, and that r²SCAN+rVV10 relaxed to zero stress. Its lower part is held, and the cut bonds there are capped with H or OH. That potential chose which silanols to condense, and annealed the top, and r²SCAN+rVV10 then chose among several forms. Its cell has 60 O, 29 Si and 12 H, and one adsorbate on one side, which is 0.69 per nm².", "search": "The learned potential PET-MAD with D3 proposed poses from 80 starts and 24 further moves. DFT took a few steps in 10 trials, and went on to relax 4. The search was for the whole molecule, and didn't look for its reactions, whose products may lie much lower. Starts were put in contact, so a barrier may lie between the gas and a structure here.", "known_errors": "Against 14 measured energies of small molecules on hydroxylated silica, r²SCAN+rVV10 failed our check. It missed them by 0.51 eV on average (95% of their mean), mostly binding too strongly, and changes between like cases by 0.30 eV (326%). The other methods' errors in the energies were 83% in rev-vdW-DF2, 78% in RPBE-D3, 101% in HSE06-D3 and 93% in ωB97M-V. All but one of those cases set a powder against the best site of a small patch of glass, which has deep hollows and strained Si. They leave out additions across a Si–O bond, by a rule made after the first results. On quartz, the one crystal, r²SCAN+rVV10's error was 5%. None of those adsorbates was a radical or a reactive fragment. In 76 adsorptions of molecules on silicon and, less often, its oxide and nitride, mostly weak ones, the mean differences from our values corrected to CCSD(T) were 8% (0.05 eV) for r²SCAN+rVV10, 10% for rev-vdW-DF2, 12% for ωB97M-V, 15% for RPBE-D3 and 17% for HSE06-D3. In 70 random cases, two searches that were at least as thorough as this one differed by over 0.05 eV in five (by up to 1.2 eV, or about 50%), and in a sixth only one of them found a minimum with the molecule whole. So a lower structure is missed in a few per cent or more. In 25 cases, 1.3 to 2 times the area moved the energy by 0.02 eV on average (1%), and 0.19 at most. In 27 cases on nine crystalline faces, a slab half as thick again moved it by 0.01 eV on average (1%) and 0.08 at most, but on rutile TiO₂(110) the thickness moved it by up to 0.3 eV (12%). ", "notes": ["This is one patch of 1.5 nm² of one glass, whose sites differ from each other and from other patches'. It has strained small rings, and hollows about 5 Å deep.", "The energies here count from a higher, metastable form."], "adsorption_energy_eV": {"r²SCAN+rVV10": -0.74, "rev-vdW-DF2": -0.72, "RPBE-D3": -0.68, "HSE06-D3": -0.74, "ωB97M-V": -0.68}, "agreement": "The 5 functionals agree on the sign. They span 0.06 eV, or 8% of r²SCAN+rVV10's value.", "in_r²SCAN+rVV10": {"geometry": {"about": "A bond here is a distance within 0.4 Å of the sum of two covalent radii, or 0.3 Å with H.", "binding": "No atom of it is within bonding distance of the surface. It donates 1 hydrogen bond and accepts 1 hydrogen bond.", "hydrogen_bonds_ang": [{"surface O–H···N": 1.67}, {"adsorbate N–H···O": 2.09}], "height_of_its_lowest_N_over_the_outermost_O_ang": -0.72, "its_most_changed_bonds_free_and_adsorbed_ang": {"N–H": [[1.026, 1.022], [1.026, 1.025]]}, "largest_move_in_the_slab_but_for_H_ang": {"O": 0.08}, "shortest_distance_to_its_periodic_images_ang": 10.82}, "parts_of_the_energy_eV": {"straining_the_slab": 0.09, "straining_the_adsorbate": 0.01, "joining_the_two_in_those_shapes": -0.84}, "rVV10's_term_within_the_whole_eV": -0.11, "bader_charges_e": {"net_on_the_adsorbate's_atoms": 0.06, "at_its_closest_bonds_before_and_after": {"surface H (which had bonds to 1 O)": [0.62, 0.65], "adsorbate N (which had bonds to 2 H)": [-0.67, -0.76], "adsorbate H (which had bonds to 1 N)": [0.34, 0.42], "surface O (which had bonds to 1 H and 1 Si)": [-1.44, -1.44]}}, "dipole_of_the_free_adsorbate_debye": 1.77, "shift_of_the_vacuum_level_on_adsorption_eV": 0.08, "moments_muB": {"free_adsorbate": 1.0, "clean_slab": 0.0, "slab_with_the_adsorbate": 1.0, "of_which_on_the_adsorbate_by_hirshfeld": 0.96}, "vibrations": {"about": "Harmonic and unscaled. The slab is fixed. Modes against the surface are rough, and those under 100 cm⁻¹ aren't listed.", "free_per_cm": [3455, 3361, 1531], "adsorbed_per_cm": [3496, 3376, 1518, 500, 421, 227, 223, 133, 105], "change_of_zero_point_energy_on_adsorption_eV": 0.1}, "structure": {"about": "In Å, from the slab's nearest atom, with z along the outward normal.", "cell_ang": [[12.048, 0.0, 0.0], [-0.184, 12.041, 0.0], [0.0, 0.0, 28.0]], "adsorbate": ["N 1.13 -1.21 -0.25", "H 2.11 -1.21 -0.55", "H 0.83 -2.19 -0.17"], "nearest_atoms_of_the_slab": ["H 0.00 0.00 0.00", "O -0.57 -3.73 0.01", "O -0.72 0.70 0.08", "H -0.69 -4.28 0.79", "O 1.89 -0.05 -3.07", "O -1.10 -2.80 -2.32", "Si -1.55 -3.95 -1.27", "O 2.15 -2.70 -3.49", "Si 1.50 -1.31 -4.05", "O -0.14 1.54 -2.40", "Si 1.37 1.50 -2.98", "Si -0.66 1.98 -0.89"]}}, "orbital_levels_from_the_vacuum_eV": {"about": "A thin slab's edges differ from a thick crystal's, and may be those of either face. An empty level within 1.2 eV of the vacuum is left out.", "r²SCAN+rVV10": {"clean_slab_over_the_whole_zone": {"highest_filled": -8.15, "lowest_empty": -1.94}, "free_adsorbate": {"highest_filled": -7.51, "lowest_empty": -3.56}, "with_the_adsorbate_on_the_mesh": {"highest_filled": -8.21, "lowest_empty": -4.76, "shares_of_those_on_the_adsorbate": [0.0, 0.92]}}, "HSE06": {"clean_slab_over_the_whole_zone": {"highest_filled": -9.09, "lowest_empty": -1.75}, "free_adsorbate": {"highest_filled": -8.4, "lowest_empty": -3.23}, "with_the_adsorbate_on_the_mesh": {"highest_filled": -9.15, "lowest_empty": -4.3, "shares_of_those_on_the_adsorbate": [0.0, 0.92]}}}, "runs_below": "They are those on the slab with its adsorbate, and any that ran out of memory. The references' had like inputs, and are left out with their warnings. The first steps were stopped after six on purpose, which the DFT code can call a failure.", "run_times": ["search for poses with the learned potential PET-MAD-S 1.6.0 and D3 (104 atoms): 1,241 s on 16 vCPUs (AMD EPYC).", "r²SCAN+rVV10 first steps from several poses in the DFT code, 3 runs (104 atoms): 224 to 582 s each on 8 vCPUs (AMD EPYC).", "r²SCAN+rVV10 relaxation, 4 runs (104 atoms): 251 to 390 s each on 8 vCPUs (AMD EPYC).", "r²SCAN+rVV10 forces at displaced structures, for vibrations, in the DFT code (104 atoms): 907 s on 8 vCPUs (AMD EPYC).", "r²SCAN+rVV10 single point (104 atoms): 257 s on 8 vCPUs (AMD EPYC).", "rev-vdW-DF2 and RPBE single points (104 atoms): 165 s on 8 vCPUs (AMD EPYC).", "HSE06 single point (104 atoms): 23 s on one H200.", "ωB97M-V single point (104 atoms): 33 s on one H200."]}